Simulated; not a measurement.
{"formula": "C20H10BF2N3S4", "space_group": "P-1", "property": "point defect", "of": {"defect": "S vacancy", "site_is_one_of": [["S", "2i", 0.0567, 0.6759, 0.8946], ["S", "2i", 0.1838, 0.2305, 0.5207], ["S", "2i", 0.324, 0.0375, 0.8917], ["S", "2i", 0.3892, 0.4442, 0.1715]]}, "method": {"name": "HSE06 supercell at one k-point, with the atoms held where r²SCAN+rVV10 left them after a search in PBEsol, and corrected for its size", "program": "VASP 6.6.1, with our DFT code for the band gap and the permittivities, and pydefect 0.10.1 for the correction", "known_error": "Seven anion vacancies' levels were 0.5 eV from measured ones on average."}, "notes": ["Charges from +2 to −2 were calculated, in a supercell of 160 atoms whose images lie 12.6 Å apart. There, at one mean-value k-point, away from Γ, VASP relaxed 16 defect structures with PBEsol, and then, with r²SCAN+rVV10, the best at each charge that the defect held. A relaxation stops, often at its first step in the second functional, once it is predicted to gain under 4 meV more in the first or 8 meV in the second, and that gain is counted. One that runs out of steps may have up to 50 meV left. The size correction (after Kumagai and Oba) uses a static permittivity of 3.0 to 4.6 by axis. Of the four sites that S has, only three were calculated.", "Only the nearest neighbours are listed, so longer bonds may be left out."], "caution": "Some of these results are doubtful; see the notes after them.", "values": {"host_band_gap_eV": 2.39, "stable_charges": [1, 0], "transition_levels": [{"charges": "+1/0", "above_valence_band_eV": 0.27, "below_conduction_band_eV": 2.13}]}, "structure": {"cell": {"a": 7.409, "b": 11.928, "c": 11.904, "alpha": 64.96, "beta": 84.01, "gamma": 77.34}, "sites": [["C", "2i", 0.049, 0.4396, 0.2525], ["C", "2i", 0.0779, 0.3853, 0.1658], ["C", "2i", 0.1231, 0.293, 0.0117], ["C", "2i", 0.2055, 0.4762, 0.2662], ["C", "2i", 0.2123, 0.9823, 0.7259], ["C", "2i", 0.2243, 0.1115, 0.6675], ["C", "2i", 0.2325, 0.5267, 0.3531], ["C", "2i", 0.2409, 0.3395, 0.5668], ["C", "2i", 0.2458, 0.4682, 0.4829], ["C", "2i", 0.2586, 0.9805, 0.2328], ["C", "2i", 0.2553, 0.3805, 0.1131], ["C", "2i", 0.2627, 0.931, 0.8476], ["C", "2i", 0.2793, 0.6564, 0.4268], ["C", "2i", 0.2842, 0.0379, 0.3081], ["C", "2i", 0.2887, 0.7834, 0.4037], ["C", "2i", 0.2813, 0.328, 0.0245], ["C", "2i", 0.2809, 0.1565, 0.7462], ["C", "2i", 0.2877, 0.2857, 0.69], ["C", "2i", 0.3149, 0.9636, 0.4339], ["C", "2i", 0.3161, 0.835, 0.4837], ["H", "2i", 0.0777, 0.5492, 0.6955], ["H", "2i", 0.0991, 0.2519, 0.9507], ["H", "2i", 0.1664, 0.9295, 0.6833], ["H", "2i", 0.2341, 0.0318, 0.1343], ["H", "2i", 0.2686, 0.8353, 0.9155], ["H", "2i", 0.2817, 0.1383, 0.2683], ["H", "2i", 0.3286, 0.3388, 0.7342], ["H", "2i", 0.3384, 0.0067, 0.4935], ["H", "2i", 0.34, 0.7749, 0.5811], ["H", "2i", 0.4074, 0.3165, 0.9728], ["B", "2i", 0.2491, 0.7742, 0.205], ["N", "2i", 0.2558, 0.6471, 0.3195], ["N", "2i", 0.2621, 0.8568, 0.2806], ["N", "2i", 0.2751, 0.5518, 0.5272], ["S", "2i", 0.0567, 0.6759, 0.8946], ["S", "2i", 0.1838, 0.2305, 0.5207], ["S", "2i", 0.324, 0.0375, 0.8917], ["S", "2i", 0.3892, 0.4442, 0.1715], ["F", "2i", 0.0902, 0.8173, 0.1383], ["F", "2i", 0.403, 0.7764, 0.1278]], "relaxed_in": "r²SCAN+rVV10", "starting_structure": "a measured one from the Crystallography Open Database"}, "ground_state": {"method": "r²SCAN+rVV10", "program": "our DFT code", "energy_above_hull_meV_per_atom": 246, "magnetic_order": "none"}, "notes_on_the_results": {"notes": ["VASP then ran HSE06 on two of the defect's structures and on the perfect cell, with the atoms held. Those are the states that were stable in r²SCAN or might become so, and the hybrid hasn't tested any other charge. The valence-band top is the perfect cell's highest level, moved by r²SCAN's step from its k-point to the true top, and the gap of 2.4 eV is HSE06's by our DFT code.", "As the Fermi level rises through the gap, the defect's charge goes from +1 to 0. (+1/0) lies 0.27 eV above the valence-band top and 2.13 eV below the conduction-band bottom. No negative state was found to be stable in the gap.", "Counting from the valence-band top, the study from r²SCAN+rVV10's energies, in the same gap, has no level in the gap.", "At a charge of 0, one H atom nearby moves 1.7 Å towards the site, and then has 1 C at 1.08 Å, and two C have formed a bond of 1.55 Å. At a charge of +1, with one unpaired electron and 55% of the atoms' spin on two C, one H atom nearby moves 1.9 Å, into the empty site, and then has 1 C at 1.08 Å, and two C have formed a bond of 1.51 Å.", "At a charge of +1, HSE06 leaves a force of 0.8 eV/Å, net of any in the perfect cell, on an atom, so that state might gain up to some tenths of an eV by relaxing.", "It didn't settle on every site, so a lower one may have been missed.", "The remaining notes are on the crystal's structure and ground state.", "In our tests on crystals of molecules, so narrow a gap in r²SCAN+rVV10 was typically 25 to 40% narrower than HSE06's, which may itself be too narrow."]}, "run_times": {"this_property": ["Our DFT code, r²SCAN single point, 2 runs (80 atoms): 18 s (45 k-points) and 25 s (12 k-points) on 16 vCPUs.", "Our DFT code, r²SCAN single point with band energies, 3 runs (80 atoms): from 16 s (24 k-points, bands at 4 k-points) to 48 s (12 k-points, bands at 45 k-points) on 16 vCPUs, summing to 1.7 min.", "Our DFT code, HSE06 single point with band energies (80 atoms, 8 k-points, bands at 2 k-points): 6.6 min on 32 vCPUs (Intel Xeon).", "Our DFT code, r²SCAN DFPT Γ-point phonons, permittivity and Born charges with their ground state (80 atoms, 24 k-points, further k-points of its own for the field's response): 16 min on 16 vCPUs (Intel Xeon).", "pydefect, finite-size charge corrections, 14 runs: 2 to 4 s each on 4 vCPUs (AMD EPYC), summing to 35 s.", "Its runs, timed or not, include those on the perfect crystal, and the semilocal search for the defect's structures."]}}